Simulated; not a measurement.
{"film": "amorphous In–Mg–Zn oxide (In:Mg:Zn = 3:1:2)", "defect": "one H in an oxygen vacancy", "series": "Single H atoms in oxygen vacancies in amorphous In–Mg–Zn oxide (In:Mg:Zn = 3:1:2), from site to site", "method": "Plane-wave PAW DFT in our DFT code, at the one k-point (¼, ¼, ¼) and at the film's own fixed lattice. r²SCAN found the structures, with the middle of a smooth cutoff at 330 eV in the searches and then at 540 eV. HSE06, DD-PBE0 and HISS are single points at those structures, at 510 eV. DD-PBE0 has 1/ε∞ = 0.265 of exact exchange, by the film's calculated ε∞, and HISS is a double range-separated hybrid. An even number of electrons was relaxed without spin, and then tested for a lower magnetic state in r²SCAN, but in the hybrids only at saddles with a narrow gap. \"HSE06, relaxed\" is no single point, but has each structure converged again in HSE06. At each charge DFT relaxed starting structures about the site, and for a full shell that stayed there a learned potential proposed more. The lowest form at the site was taken, which needn't be the lowest in the cell. Where hops were searched, it then settled, step by step, into any lower minimum that it reaches with its electrons kept, either over less than 0.2 eV or, if that minimum is no hop away, by a way no higher than its lowest hop. Values are for the settled form unless they say otherwise. Only forms with the H on metal were searched, and a hydroxyl beside trapped electrons may lie lower, as one did by 1.1 eV in r²SCAN in a cell of amorphous SnO₂. Further electrons count as the defect's if a metal within 4.2 Å of the H has a good share of them, so their trap may be a new bond beside it. Some starts at −1 moved metals, an O or the H by 1 to 3 Å to make room for one, and how fast such a form arises is unknown. The learned potential followed up only the first round of those starts, and only where that gave a new or lower form. A formation energy has the Fermi level at the conduction edge, counts O from ½O₂ and H from ½H₂ at rest, and has Kumagai and Oba's correction for a charge's images. A level (q/q′) is the Fermi level at which those charges tie. Levels are counted from the same method's conduction edge in the perfect cell, with its atoms at rest, so a negative one is in the gap and a positive one in the band. That edge is at Γ, from a 2×2×2 mesh. Electrons that spread over more than a quarter of the atoms are the band's, and give no value. Atoms' shares and charges, lengths and harmonic wavenumbers are r²SCAN's. A free energy adds the ideal gas and three modes for each atom that comes or goes, and no other change in the film's vibrations or edges. To see whether the glass itself had relaxed, each full shell's form was undone, with any missing O put back in the best of up to 25 holes. A form one hop away wasn't, and may include such a gain. It's the end of one of the lowest few hops, and others may end lower. A metal counts as bonded to O and to H within 2.65 and 2.45 Å for In, 2.65 and 2.45 Å for Mg and 2.5 and 2.25 Å for Zn. A bond to O is broken or made if it passes that by 0.15 Å on both sides. Coordinates are in Å from the O, the vacant site, the H or the middle of two H.", "film's_making": "The film is modelled by 6 cubic and periodic cells of 162 atoms, with no surface and no hydrogen of their own. They're fully oxidised (In at +3, Mg at +2, Zn at +2), so no cation dopes them, and they have no carriers. A learned potential cooled each from a melt, at 30 K/ps from 1,900 to 700 K, at no pressure. Its cations began mixed at random, and cells so small can't show whether they would separate. 1 more of this film's cells was dropped for beginning to crystallise. r²SCAN relaxed the cells to zero pressure, though a cube keeps a shear stress, mostly of 1 to 2 GPa, and aged them: it put a vacancy (neutral, and +2) or a proton at each O, or a hydride beside each metal atom, relaxed, undid that and relaxed again, and kept forms that were over 0.04 eV lower with no O–O or metal–metal bond. A wider search can still find lower ones. A sputtered or ALD film isn't made so, and its structure may differ.", "known_errors": "A random sample of defects was repeated, across some tens of amorphous oxides of In or Sn with various other cations. At the same structures, 34 r²SCAN levels differed in VASP by 0.03 eV, and 70 formation energies by 0.05 (root mean squares; 2 and 4% of the gap). From each method's conduction edge, 136 levels lay on average 0.53 eV higher in r²SCAN than in the RPA with G₀W₀'s edge, and 0.38 higher in HSE06 (20 and 14% of G₀W₀'s gap). DD-PBE0's and HISS's differed from the RPA's by 2 and 4% of it (root mean squares), though their gaps are 19 and 23% wider. None of those was a one-electron level, or that of a hydroxyl's own search. The following tests are of the same methods in amorphous In–Ga–Zn oxides, and not in this film. At 34 sites r²SCAN's search was repeated with twice the effort and another seed. Of their 60 forms, 49 kept their energy within 0.05 eV. Seven came out lower, by up to 0.4 eV (about 30% of r²SCAN's gap), and four higher, by up to 0.75. Forms in five compositions were relaxed again in cells eight times as large, in r²SCAN at the lower cutoff and with no new search. Some bare vacancies then gave their electrons to the band, and fell by 0.4 to 1.5 eV (30% of r²SCAN's gap or more), so the small cell can hold forms that a film wouldn't. They were all three neutral ones whose filled level lay within 0.3 eV of the conduction edge, three of 13 from there to 0.7, and seven of nine at +1 within 0.6, but none of 13 deeper forms. With electrons kept at the defect, 39 levels moved by 0.05 eV (root mean square; 4% of that gap), and 81 formation energies by 0.06, but 20 others, in which more than five atoms move over 0.5 Å, by 0.18 (15%). Those tests were made before starts that rearrange the film were added at −1. With about twice the starts, that form's energy then stayed within 0.05 eV at 11 of 16 sites, fell at two, by up to 0.7 eV (about half of r²SCAN's gap), and rose at three, by up to 0.5. In cells eight times as large, 20 forms with two electrons trapped beside one H were relaxed again too. Five of the nine whose filled level lay over r²SCAN's conduction edge or within 0.3 eV of it gave them to the band, but none of 11 deeper ones. With their electrons kept, their levels moved by 0.05 eV (root mean square; 3% of r²SCAN's gap).", "lab_check": "Nothing that this method gives for defects in this film has been checked against measurements. Against six measured amorphous oxides with Sn or Mg, HSE06's gaps were on average 31% too narrow, and HISS's and DD-PBE0's 12 and 15% off (root mean squares). What follows is of the same method in oxides of In, Ga and Zn alone. We found no measured thermodynamic level or formation energy of this defect in an amorphous film, so those and their trends with composition are unchecked. In crystalline ZnO, r²SCAN makes H on an O site a shallow donor, as is observed. Five of hydrogen's harmonic wavenumbers in crystalline ZnO and In₂O₃ were 5.3% from measured ones in r²SCAN (root mean square, with the stretches' anharmonicity taken out), which just misses our bar of 5%. This defect's two were 8% low and 5% high. HSE06's gap of amorphous InGaZnO₄ is 21% under measured ones, and DD-PBE0's and HISS's are 8 to 9% over.", "cell": {"atoms": "In36 Mg12 Zn24 O90", "side_Å": 12.83, "film's_density_g/cm³": 5.93}, "site": "cell 6, site 144 (InMg2Zn), an O that was chosen at random, apart from its cell's others", "that_O_in_the_perfect_film": {"its_metals_(and_how_many_O_each_has)": "Mg at 1.99 Å (5 O), Zn at 2.00 Å (4 O), Mg at 2.02 Å (5 O), In at 2.06 Å (6 O)", "Bader_charge_e": -1.41, "electron's_potential_energy_over_the_mean_at_O_eV": 0.42, "atoms_within_3.5_Å_xyz": "O 0.00 0.00 0.00; Mg 1.25 -1.42 -0.63; Zn -1.33 -0.71 1.32; Mg -1.41 1.11 -0.93; In 0.82 1.41 1.27; O -1.31 2.05 0.96; O -0.50 -2.62 -1.00; O 1.27 -0.70 -2.50; O 1.56 -2.11 1.26; O -0.28 0.13 2.90; O -2.14 -0.24 -2.24; O -0.47 2.50 -1.92; In 0.80 1.24 -3.03; O -3.23 -0.20 0.97; O 2.65 0.62 2.18; Zn -2.23 -2.10 -1.69"}, "cell's_gap_eV": {"r²SCAN": 1.14, "HSE06": 2.17, "DD-PBE0": 3.0, "HISS": 3.03, "HSE06, relaxed": 2.23}, "calculated_static_permittivity_in_the_correction": 13.3, "charges": [{"charge": "+1", "starting_structures": "28, of which 1 went to another place or bonding", "hydrogen_is": "H on metal", "hydrogen": [{"nearest_O_Å": 2.552, "its_metals": "In at 1.77 Å (4 O), Mg at 2.07 Å (4 O)", "Bader_charge_e": -0.51}], "from_the_chosen_site_Å": 0.95, "film's_change": {"furthest_move": "Zn by 2.19 Å", "move_over_0.5_Å": "2 Zn, 3 O and 1 Mg", "bonds_broken": "2 In–O and 3 Zn–O", "bonds_made": "1 In–O, 1 Mg–O and 3 Zn–O"}, "atoms_within_3.5_Å_xyz": "H 0.00 0.00 0.00; In -0.11 0.66 1.64; Mg 0.73 -1.91 -0.33; O 0.49 -1.19 -2.20; Mg -2.38 0.89 -0.74; O -2.12 1.41 1.16; In -0.01 0.82 -2.74; O 0.58 -2.35 1.61; O -1.30 2.14 -1.70; O 1.32 2.73 0.11; O 1.81 0.19 2.58; O -1.23 -2.84 -0.70", "H's_wavenumbers_cm⁻¹": [1654, 800, 506], "formation_energy_eV": {"r²SCAN": 2.73, "HSE06": 2.56, "DD-PBE0": 2.91, "HISS": 2.89, "HSE06, relaxed": 2.58}, "of_which_the_images'_correction_in_r²SCAN_eV": 0.11, "to_add_for_a_free_energy_eV": {"note": "Those two gases can't be in equilibrium together. In H₂, water sets a far lower potential for O, which wasn't calculated."}}, {"charge": "0", "starting_structures": "4, of which 2 gave electrons to the conduction band", "hydrogen_is": "H on metal", "hydrogen": [{"nearest_O_Å": 2.326, "its_metals": "Zn at 1.61 Å (3 O), Zn at 1.89 Å (3 O), Mg at 2.21 Å (4 O)", "Bader_charge_e": -0.51}], "trapped_electrons": {"of_the_highest_filled_level": "In with 4 O has 30% (and gains 0.58 e)"}, "from_the_chosen_site_Å": 1.14, "film's_change": {"furthest_move": "Zn by 0.72 Å", "move_over_0.5_Å": "2 Zn, 1 O and 1 In", "bonds_broken": "1 In–O and 4 Zn–O", "bonds_made": "1 Mg–O and 2 Zn–O"}, "trapped_electrons'_Kohn–Sham_level_eV": {"r²SCAN": -0.11, "HSE06": -0.58, "DD-PBE0": -1.33, "HISS": -1.06, "HSE06, relaxed": -0.95}, "formation_energy_eV": {"r²SCAN": 4.42, "HSE06": 4.21, "DD-PBE0": 4.24, "HISS": 4.49, "HSE06, relaxed": 4.21}}, {"charge": "−1", "starting_structures": "70, of which 42 gave electrons to the conduction band, 3 trapped their charge elsewhere in the film and 3 went to another place or bonding", "hydrogen_is": "H on metal", "hydrogen": [{"nearest_O_Å": 2.358, "its_metals": "Zn at 1.59 Å (3 O), Zn at 1.81 Å (3 O), Mg at 2.22 Å (4 O)", "Bader_charge_e": -0.51}], "trapped_electrons": {"of_the_highest_filled_level": "In with 3 O has 33% (and gains 1.10 e)"}, "from_the_chosen_site_Å": 1.22, "film's_change": {"furthest_move": "In by 0.89 Å", "move_over_0.5_Å": "1 In, 2 Zn and 1 O", "bonds_broken": "2 In–O and 4 Zn–O", "bonds_made": "1 In–O, 1 Mg–O and 2 Zn–O"}, "atoms_within_3.5_Å_xyz": "H 0.00 0.00 0.00; Zn -0.48 0.54 1.42; Zn -0.96 -1.10 -1.07; Mg -0.54 1.90 -1.02; O 0.74 -2.02 -0.96; O -1.10 0.43 -2.27; O -0.49 2.49 0.88; O -2.47 0.51 1.00; Mg 2.56 -0.97 -0.63; O 2.50 -1.35 1.33; O 0.51 0.79 3.05; In 2.52 1.93 0.64; In 1.08 -2.97 0.92; O -0.12 -2.15 2.59; O 2.30 -0.23 -2.48; O -2.69 -2.03 -0.73", "H's_wavenumbers_cm⁻¹": [1765, 812, 696], "trapped_electrons'_Kohn–Sham_level_eV": {"r²SCAN": -0.06, "HSE06": -0.55, "DD-PBE0": -1.3, "HISS": -0.96, "HSE06, relaxed": -0.63}, "formation_energy_eV": {"r²SCAN": 4.58, "HSE06": 4.12, "DD-PBE0": 3.78, "HISS": 4.04, "HSE06, relaxed": 4.07}, "of_which_the_images'_correction_in_r²SCAN_eV": 0.09, "to_add_for_a_free_energy_eV": {"for its H, against 0.05 bar of H₂": {"100 °C": 0.32}, "note": "Those two gases can't be in equilibrium together. In H₂, water sets a far lower potential for O, which wasn't calculated."}}], "level_(+1/−1)_from_the_conduction_edge_eV": {"r²SCAN": 0.93, "HSE06": 0.78, "DD-PBE0": 0.44, "HISS": 0.57, "HSE06, relaxed": 0.75}, "stable_charge_at_the_conduction_edge,_before_any_hop": {"r²SCAN": "+1", "HSE06": "+1", "DD-PBE0": "+1", "HISS": "+1", "HSE06, relaxed": "+1"}, "those_methods_agree_on_it": true, "formation_energy_of_this_site's_vacancy_with_no_H,_before_any_settling_elsewhere,_by_charge_eV": {"+2": {"r²SCAN": 2.88, "HSE06": 2.99, "DD-PBE0": 3.73, "HISS": 3.89, "HSE06, relaxed": 3.03}, "0": {"r²SCAN": 3.46, "HSE06": 3.2, "DD-PBE0": 3.24, "HISS": 3.62, "HSE06, relaxed": 3.2}}, "energy_of_filling_it_from_H₂,_for_each_H,_with_electrons_at_the_conduction_edge_eV": {"from charge 0 to +1": {"r²SCAN": -0.74, "HSE06": -0.64, "DD-PBE0": -0.34, "HISS": -0.73, "HSE06, relaxed": -0.63}, "from charge +2 to +1": {"r²SCAN": -0.15, "HSE06": -0.43, "DD-PBE0": -0.83, "HISS": -1.0, "HSE06, relaxed": -0.46}}, "notes": ["At charge +1, the film doesn't go back once the defect is undone, but in r²SCAN stays 0.16 eV over where it began.", "At charge 0, in r²SCAN and HSE06, the highest filled level lies over the conduction edge or within 0.6 eV of it, so in a larger cell the band may take its electrons.", "At charge −1, in r²SCAN, the highest filled level lies over the conduction edge or within 0.3 eV of it, so in a larger cell the band may take its electrons.", "At charge −1, a start in which the vacancy or its H went to another place or bonding lay 0.1 eV lower in the search."], "note_on_the_runs": "A run of rough relaxations has up to four, with the time of all and the steps of the longest.", "run_times": ["rough r²SCAN relaxations of a search, in our DFT code, 48 runs (162 atoms): 57 to 2,617 s each on 4 vCPUs (AMD EPYC, AMD EPYC 9755, Intel Xeon).", "relaxations with a learned potential, and not DFT, 2 runs (162 atoms): 8 s each on one shared H100.", "r²SCAN relaxation and single point, in our DFT code, 5 runs (162 atoms): 154 to 923 s each on 8 vCPUs (AMD EPYC, AMD EPYC 9755, Intel Xeon).", "single points in HSE06, DD-PBE0, HISS, with the search for lower states, in our DFT code, 3 runs (162 atoms): 40 to 44 s each on one H100.", "HSE06 relaxation and single point, in our DFT code, 2 runs (162 atoms): 23 to 24 s each on one H100.", "r²SCAN force constants by finite differences, in our DFT code, 3 runs (162 atoms): 155 to 230 s each on 8 vCPUs (AMD EPYC, AMD EPYC 9755).", "single points in HSE06, DD-PBE0, HISS, with the search for lower states, in our DFT code (162 atoms): 4,234 s on 16 vCPUs (Intel Xeon).", "HSE06 relaxation and single point, in our DFT code, 2 runs (162 atoms): 375 to 1,155 s each on 16 vCPUs (AMD EPYC).", "the molecule O₂ in each method, in our DFT code (2 atoms): 48 s on one H200.", "the molecule H₂ in each method, in our DFT code (2 atoms): 104 s on one H200.", "single points in r²SCAN, HSE06, DD-PBE0, HISS, with the search for lower states, in our DFT code (162 atoms): 123 s on one H100.", "single points in HSE06, with the search for lower states, in our DFT code (162 atoms): 38 s on one H100."]}